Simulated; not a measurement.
{"formula": "Cs3Na2ScF9", "space_group": "P-3m1", "property": "Bader charges", "method": {"name": "r²SCAN, with Bader's analysis of the density", "program": "our DFT code", "known_error": "In our tests on over 100 crystals, our DFT code's and VASP's mean charges of an element differed by 0.01 e in the median, and by about 0.3 e at most, in perchlorates, where our DFT code's match a calculation with all the electrons."}, "notes": ["Sites are numbered by element in the order of the structure's list, and are given only where an element's atoms differ by 0.05 e or more.", "A Bader charge is not an oxidation state: in a salt it's usually smaller, and in an alloy it also counts how the atoms share the space.", "Our own script averages the atoms' charges, and gives any maximum of the density on a bond between two like atoms of a non-metal or metalloid to those atoms.", "Electrons between the atoms, as in an electride, count as an atom's unless the density has a maximum there.", "The remaining notes are on the crystal's structure and ground state.", "r²SCAN can give a metal moments that are too large, or that the real one lacks, and can choose the wrong order."], "caution": "The crystal's structure or ground state is in some doubt; see the notes after the results.", "values": {"mean_charges_e": {"Cs": 0.92, "Na": 0.9, "Sc": 2.23, "F": -0.75}, "charges_of_unlike_sites_e": {"F1": -0.62, "F2": -0.82}, "mean_basin_volumes_Å3": {"Cs": 31.7, "Na": 8.1, "Sc": 8.1, "F": 15.8}}, "structure": {"cell": {"a": 6.205, "c": 7.838}, "sites": [["Cs", "1a", 0, 0, 0], ["Cs", "2d", "1/3", "2/3", 0.3245], ["Na", "2d", "1/3", "2/3", 0.8099], ["Sc", "1b", 0, 0, 0.5], ["F", "3e", 0.5, 0, 0], ["F", "6i", 0.1542, 0.8458, 0.6489]], "relaxed_in": "r²SCAN", "starting_structure": "a calculated one from the Alexandria database"}, "ground_state": {"method": "r²SCAN", "program": "our DFT code", "energy_above_hull_meV_per_atom": 34, "magnetic_order": "ferromagnetic", "kind_of_order_is_decided_in_this_method": false}, "notes_on_the_results": {"notes": ["The remaining notes are on the crystal's structure and ground state.", "The magnetic order is undecided, since the lowest states are too close to rank with confidence.", "The ground state's Fermi level lies about 0.1 eV below a gap of about 7.4 eV, with 1 hole between them for every 15 atoms. The crystal's carriers and moments are those of holes in its anions' p bands. A functional without exact exchange spreads such holes too far, and so can a hybrid on the same symmetric structure. A real crystal would probably trap them, on single anions or in bonds between two, and not be a magnetic metal."]}, "run_times": {"this_property": ["Our DFT code, r²SCAN single point with Bader charges (15 atoms, 486 k-points, spin-polarised): 48 s on 16 vCPUs (Intel Xeon)."]}}